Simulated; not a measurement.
{"formula": "WSb2O6", "space_group": "P-1", "property": "point defect", "of": {"defect": "Cl on O's site", "site": ["O", "2i", 0.3079, 0.1173, 0.4354]}, "method": {"name": "r²SCAN supercell at one k-point, searched from several starting structures in PBEsol, relaxed in VASP, given its energies by single points in our DFT code, corrected for its size, and set against HSE06's band edges", "program": "VASP 6.6.1 for the supercells' structures, with our DFT code for their energies, our DFT code for the band edges and the permittivity, and pydefect 0.10.1 for the correction", "known_error": "Twenty donors' levels were 0.15 eV from measured ones on average, but the seven deeper than 0.1 eV were 0.4 off and the worst 1.4; formation energies were 0.5 eV off for Schottky and Frenkel pairs, nearly all in halides, and a like calculation of neutral oxygen vacancies was 0.8 eV off. All those tests but the oxygen vacancies' had VASP's energies for the supercells, and not our DFT code's. The cells weren't relaxed again in our DFT code, which would usually change the energies only slightly."}, "notes": ["Charges from +1 to −1 were calculated, in a supercell of 72 atoms whose images lie 10.0 Å apart. There, at one mean-value k-point, away from Γ, VASP relaxed twelve defect structures with PBEsol, and then, with r²SCAN, the best at each charge that the defect held. A relaxation stops, often at its first step in the second functional, once it is predicted to gain under 4 meV more in the first or 8 meV in the second, and that gain is counted. One that runs out of steps may have up to 50 meV left. The size correction (after Kumagai and Oba) uses a static permittivity of 19 to 76 by axis. Of three sites it is on the one that is lowest at a charge of +1, by 0.16 and 0.33 eV in PBEsol. Its other charges were started only there, and on another site its levels may differ. Of the twelve sites that O has, only three were calculated.", "Only the nearest neighbours are listed, so longer bonds may be left out. In such a compound of W, HSE06's gap may be too wide as well as too narrow, and the levels' depths err with it. The edges' error also passes into the formation energies of charged states, and of those with a shallow or localised carrier.", "The remaining notes are on the crystal's structure and ground state.", "The gap in r²SCAN is typically 20 to 30% too narrow, by our tests."], "caution": "Some of these results are doubtful; see the notes after them.", "values": {"host_band_gap_eV": 2.44, "stable_charges": [1, 0], "further_charges_may_be_stable": true, "transition_levels": [{"charges": "+1/0", "above_valence_band_eV": 2.43, "below_conduction_band_eV": 0.01, "kind": "shallow donor"}], "formation_energy_with_fermi_level_at_valence_band_top_eV": {"+1": -0.86, "0": 1.57}, "formation_energy_with_fermi_level_in_mid_gap_eV": 0.36, "growth_for_these_energies": {"favours_the_defect": "most", "chemical_potentials_from_elements_at_0_K_eV": {"Cl": -1.46, "O": -2.41}, "in_equilibrium_with": ["elemental Sb", "solid W₉O₂₆ (structure by analogy)", "solid SbOCl from the Materials Project"]}}, "structure": {"cell": {"a": 7.471, "b": 7.501, "c": 10.252, "alpha": 70.81, "beta": 71.17, "gamma": 83.31}, "sites": [["W", "2i", 0.2277, 0.2714, 0.0107], ["W", "2i", 0.2681, 0.7734, -0.0002], ["Sb", "2i", 0.0683, 0.1255, 0.671], ["Sb", "2i", 0.1279, 0.5683, 0.6682], ["Sb", "2i", 0.3787, 0.9235, 0.3335], ["Sb", "2i", 0.425, 0.374, 0.3319], ["O", "2i", 0.0246, 0.7439, 0.9432], ["O", "2i", 0.0895, 0.7337, 0.1866], ["O", "2i", 0.1241, 0.8023, 0.434], ["O", "2i", 0.1942, 0.3774, 0.5635], ["O", "2i", 0.2424, 0.0895, 0.1852], ["O", "2i", 0.2504, 0.4747, 0.0599], ["O", "2i", 0.2453, 0.0253, 0.9435], ["O", "2i", 0.2659, 0.4031, 0.813], ["O", "2i", 0.3079, 0.1173, 0.4354], ["O", "2i", 0.3833, 0.69, 0.5626], ["O", "2i", 0.4011, 0.7576, 0.8147], ["O", "2i", 0.4749, 0.7541, 0.0577]], "relaxed_in": "r²SCAN", "starting_structure": "a calculated one from the Materials Cloud three-dimensional crystals database, as copied in the data set Massive Atomic Diversity"}, "ground_state": {"method": "r²SCAN", "program": "our DFT code", "energy_above_hull_meV_per_atom": 0, "magnetic_order": "none"}, "notes_on_the_results": {"notes": ["Aligned by the mean electrostatic potential, HSE06's valence-band top lies 0.42 eV below r²SCAN's, and its conduction-band bottom 0.30 eV above r²SCAN's, whose gap is 1.72 eV with the supercell's settings. These values leave out spin–orbit coupling, which narrows the ground state's gap by 0.02 eV. Unless it is said below, a deep level stays put while those edges move, so its depth changes by that edge's shift.", "The formation energies and levels are from single points in our DFT code with r²SCAN, at the same k-point, on the structures that VASP relaxed: the perfect cell's and the defect's at a charge of +1. The elements' energies are our DFT code's too, as the chemical potentials are. The structures, the spins, the orbitals that decide which states count and the band masses are VASP's. So are r²SCAN's own gap and band edges above.", "The level (+1/0) is shallow: no deeper state of its electron was found by a search that began in PBEsol, and a hydrogen-like model with a calculated band mass of 0.77 free-electron masses binds it by roughly 0.011 eV.", "At a charge of +1, it has 3 Sb at 2.49 to 2.78 Å and 4 O at 2.86 to 3.02 Å, where O had 3 Sb at 1.99 to 2.51 Å and 4 O at 2.61 to 3.10 Å, and lies 0.3 Å off the site.", "At a charge of −1 the extra electrons spread widely from each of the search's usual starting structures that settled in PBEsol, whose conduction band lies too low. So four distorted starting structures were relaxed again at a k-point where that band lies 0.59 eV higher. None gave a settled structure with those electrons localised in the gap. A DX centre isn't ruled out.", "Cl₂ and O₂ are taken as no richer than at 1000 K and 1 bar, and all else is at 0 K. With the Fermi level less than 0.86 eV above the valence-band top its energy is below zero, so it would form until it had pushed the Fermi level back."]}, "run_times": {"this_property": ["Our DFT code, r²SCAN single point (36 atoms, 18 k-points): 23 s on 4 vCPUs (Intel Xeon 6975P-C).", "Our DFT code, HSE06 single point (36 atoms, 18 k-points): 93 s on 32 vCPUs (AMD EPYC).", "Our DFT code, r²SCAN single point with band energies (36 atoms, 45 k-points, bands at 4 k-points): 56 s on 4 vCPUs (Intel Xeon 6975P-C).", "Our DFT code, r²SCAN DFPT Γ-point phonons, permittivity and Born charges with their ground state (36 atoms, 40 k-points, further k-points of its own for the field's response): 6.6 min on 16 vCPUs (AMD EPYC).", "Our DFT code, r²SCAN DFPT Γ-point phonons with their ground state (36 atoms, 140 k-points): 23 min on 16 vCPUs (AMD EPYC).", "pydefect, finite-size charge corrections, 11 runs: 2 to 3 s each on 4 vCPUs, summing to 31 s.", "Our DFT code, r²SCAN single point, 2 runs (72 atoms, 1 k-point): 54 s (charged cell) and 1.8 min on 4 vCPUs (Intel Xeon).", "Its runs, timed or not, include those on the perfect crystal, and any on an element, but not those behind its hull of competing phases."]}}